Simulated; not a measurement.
{"formula": "Nb2W3Mo2", "space_group": "R-3m", "property": "orbital make-up of the electronic states", "method": {"name": "r²SCAN, with Löwdin's projections of the states", "program": "our DFT code", "known_error": "In our tests on 61 crystals, our DFT code and VASP agreed within 0.05 eV on a centre and 1 point on a share nine times in ten, but another choice of orbitals often changes a share by 10 to 60% of itself, and typically moves a centre by 0.1 eV, or by 0.3 for an early metal's d and 0.7 for a metal's p."}, "notes": ["Our DFT code projects the states on free atoms' orbitals, made orthogonal by Löwdin's method, and our own script averages over energy, so counts and shares are approximate.", "A shell's centre is the mean energy of the middle 80% of its filled states, over all its element's atoms, and its marks are the means around their 10% and 90% points. Its count includes its share of the bonds, so a formally empty shell has one too.", "Energies are from the Fermi level, and states are counted down to −17 eV. A shell may have gaps between its marks, so its centre is a mean and needn't be a level. Weight in a distant band can pull a mark far out, and the centre too.", "Densities of states are of both spins, and are converged to about 5%, except beside narrow peaks and in dips. Those at the Fermi level are averaged over about 0.1 eV, so beside a steep edge they take in its tail.", "The rest of the states lies in shells that aren't named, such as most elements' outer s, or in no orbital, as between the atoms. Most metals' empty p shells aren't projected on, so their neighbours' counts and shares take in part of that weight.", "These states are calculated without spin–orbit coupling, which would split W 5d."], "structure": {"cell": {"a": 4.517, "c": 19.381}, "sites": [["Nb", "6c", 0, 0, 0.4268], ["W", "3a", 0, 0, 0], ["W", "6c", 0, 0, 0.1441], ["Mo", "6c", 0, 0, 0.2853]], "relaxed_in": "r²SCAN", "starting_structure": "a calculated one from the Alexandria database"}, "values": {"filled_shells": {"Nb 4d": {"electrons_per_atom": 4.2, "centre_eV": -2.47, "lower_mark_eV": -4.6, "upper_mark_eV": -0.8}, "W 5d": {"electrons_per_atom": 4.9, "centre_eV": -2.6, "lower_mark_eV": -4.4, "upper_mark_eV": -0.9}, "Mo 4d": {"electrons_per_atom": 5.2, "centre_eV": -2.5, "lower_mark_eV": -4.5, "upper_mark_eV": -0.9}}, "states_at_the_fermi_level_per_eV_per_atom": 0.43, "mean_states_per_eV_per_atom_in_ranges_from_the_fermi_level": {"−1.5 to 0 eV": 0.98, "−0.3 to 0 eV": 0.44, "0 to 0.3 eV": 0.4, "0 to 1.5 eV": 0.56}, "shares_at_the_fermi_level_percent": {"W 5d": 33, "Nb 4d": 25, "Mo 4d": 22, "the rest": 19}, "states_at_the_fermi_level_per_eV_per_atom_of_its_element": {"Nb 4d": 0.39, "W 5d": 0.33, "Mo 4d": 0.33}}, "ground_state": {"method": "r²SCAN", "program": "our DFT code", "energy_above_hull_meV_per_atom": 1, "magnetic_order": "none"}, "notes_on_the_results": {"notes": ["Within 1.5 eV of the Fermi level the density of states, per eV and atom and averaged over about 0.1 eV, is highest (1.76) at −1.30 eV. It stays above half of that from −2.98 to −0.73 eV, which reaches beyond those 1.5 eV. Within 1.5 eV of the Fermi level it is lowest (0.39) at +0.30 eV."]}, "run_times": {"this_property": ["Our DFT code, r²SCAN single point with density of states (7 atoms, 9×9×9 k-mesh, 17×17×17 k-mesh for the density of states): 21 s on 16 vCPUs (AMD EPYC)."]}}